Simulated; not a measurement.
{"film": "amorphous Al₃O₃N", "guest": "W", "charge": "0", "method": "Plane-wave PAW DFT in our DFT code, at Γ, in fixed periodic cells with one added atom of the guest. Many starts were proposed by a learned potential, and r²SCAN found every structure here, with a cutoff of 330 eV, coarse grids and a held total spin. Energies are single points at those structures, with a free spin and the program's search for lower electronic states, in r²SCAN, r²SCAN+rVV10 and PBEsol at 570 eV, and in HSE06 and DD-PBE0 at 510 eV. (The cutoffs are smooth, and the program's warnings quote their upper ends, 10% higher.) Another method may prefer another site, spin or path than r²SCAN's. DD-PBE0 is PBE0 with 1/ε∞ of exact exchange, here 0.31. A full shell with a wide gap was tested for a magnetic state only in r²SCAN. There is no spin–orbit coupling, and no thermal or zero-point term. A cell's highest filled and lowest empty Kohn–Sham levels are given where they lie at the guest, shifted for its images, which can put them outside the gap.", "cells": "The film is modelled by 6 periodic cells, with no surface, which were chosen from 12 for a low energy and a wide gap. First the learned potential PET-MAD-S 1.6 quenched them from the melt at a median rate of about 60 K/ps, with springs to keep hot anions from pairing. r²SCAN, in an earlier build of our DFT code, then aged each by keeping whichever of over 100 local disturbances lowered it, and r²SCAN+rVV10 relaxed it to zero stress. This record uses 2 of them.", "check_against_measurements": "This film and charge haven't been checked. In the method's main check, which it missed, singly charged ions' barriers in SiO₂ and As₂Se₃ were about a quarter too low. Six looser comparisons were from 56% too low to 31% too high, and four disputed or doubtful measurements were missed by factors of 2 to 9.", "known_errors": "Cells' barriers scatter by a median 21% of their mean. A missed chain leaves a barrier too high, and a missed site too low. Searched twice as hard from another seed, 11 barriers under 2.8 eV moved by a mean of 7% (37% at worst). Higher ones are usually too high: 11 moved by a mean of 12% (39% at worst), mostly downwards. The RPA, at r²SCAN's structures, differed from 113 full shells' barriers by a mean of 4%, and VASP's r²SCAN from 14 barriers by 1%. In cells four times as large, 9 barriers at charge +1 moved by a mean of 1.4%, and 3 other saddles weren't found again. Real films have rarer and deeper traps, and other defects, than a few small cells do.", "film_alone": {"atoms_in_a_cell": {"Al": 48, "N": 16, "O": 48}, "density_g_per_cm3": 3.19, "r²SCAN_permittivity_at_Γ_as_a_median_of_three_cells": {"static": 8.93, "optical": 3.19}, "gap_at_Γ_eV": {"r²SCAN": 3.8, "r²SCAN+rVV10": 3.74, "PBEsol": 3.14, "HSE06": 4.7, "DD-PBE0": 5.99}}, "definitions": "A cell's barrier is the highest top on the lowest chain of hops found that takes the guest from its lowest site to a site at least 10 Å away, and counts from the lowest site. The search, in r²SCAN, pulled the guest from the low sites in many directions, ran elastic bands between some of them, converged the saddles that mattered, and relaxed to both sides of each. The other methods were run only at the first site and r²SCAN's one or two highest tops, so they can miss their own highest. It's that atom's own barrier, with no field and no other defect. The charge is the whole cell's, and the barrier has no correction for its images. The film's strain energy is that of its atoms as they stand, with the guest taken away, over the untouched film. Its lasting change compares the last site with the first, each emptied and relaxed. Two of the film's atoms count as bonded up to 0.33 Å over their covalent radii's sum, unless both are Si, Ge, B or P and they share two or more N, O or C neighbours. A bond is listed as broken or made only if their distance also changes by over 0.5 Å, and a metal's contacts with metals, Si or Ge aren't listed.", "this_charge's_mean_energy_over_the_stablest_at_mid-gap_eV": {"r²SCAN": 1.23, "HSE06": 2.05}, "mean_barrier_eV": {"r²SCAN": 4.43, "r²SCAN+rVV10": 4.47, "PBEsol": 4.55, "HSE06": 4.41, "DD-PBE0": 4.38}, "methods_spread_percent_of_r²SCAN's": 4, "methods_agree_on_the_cells'_order": true, "rates": {"about": "log₁₀ of the rate a second of such a move, from each method's mean barrier, with an assumed prefactor of 10¹³ a second, no field, and the film and the charge unchanged. An error of 0.2 eV is 1.5 powers of ten at 400 °C.", "100 °C": {"r²SCAN": -46.8, "r²SCAN+rVV10": -47.4, "PBEsol": -48.5, "HSE06": -46.6, "DD-PBE0": -46.2, "r²SCAN's_slowest_and_fastest_cells": [-54.2, -39.4]}, "400 °C": {"r²SCAN": -20.2, "r²SCAN+rVV10": -20.5, "PBEsol": -21.1, "HSE06": -20.0, "DD-PBE0": -19.8, "r²SCAN's_slowest_and_fastest_cells": [-24.3, -16.0]}}, "by_cell": {"cell 1": {"search": "11 paths that a learned potential proposed, 329 pulls and 10 bands met 224 sites and 38 converged saddles, in 16,153 force calls, of which the last 5,162 gained little or nothing.", "barrier_eV": {"r²SCAN": 4.98, "r²SCAN+rVV10": 5.01, "PBEsol": 5.0, "HSE06": 5.01, "DD-PBE0": 4.99}, "r²SCAN": {"lowest_site": {"film's_bonds_changed": {"broken": {"Al–O": 3, "Al–N": 2}, "made": {"Al–O": 2}}, "neighbours_Å": "O 2.10, N 2.15, N 2.27, O 2.36, O 2.42, Al 2.52, Al 2.63", "guest's_Bader_charge_e": 0.08, "cell's_moment_μB": 2.0, "guest's_Hirshfeld_moment_μB": 1.44, "highest_filled_level": {"over_the_film's_valence_edge_eV": 2.45, "share_on_the_guest": 0.49}, "lowest_empty_level": {"over_the_film's_valence_edge_eV": 3.75, "share_on_the_guest": 0.47}, "film's_strain_energy_eV": 7.3, "atoms_within_3.6_Å_of_the_guest_xyz": "O 0.80 0.00 1.94; N -1.42 1.50 0.61; N 2.03 -0.44 -0.92; O -0.37 0.37 -2.31; O 1.07 2.14 -0.33; Al 0.64 -2.00 1.38; Al -1.86 -1.86 0.04; Al 1.25 -0.56 -2.51; Al 2.57 1.25 -0.64; Al -0.69 2.89 -0.35; Al -2.23 -0.08 -2.35; Al 2.16 0.99 2.43; Al -1.67 1.80 2.41; O -0.68 -2.34 2.47; O 2.54 -1.99 1.44; Al 3.14 -1.69 -0.22"}, "highest_top": {"distance_from_the_lowest_site_Å": 6.4, "film's_bonds_changed_since_then": {"broken": {"Al–O": 10}, "made": {"Al–O": 8, "Al–N": 1}}, "neighbours_Å": "O 1.84, O 1.95, Al 2.64, O 2.80, O 2.82, Al 3.02", "guest's_Bader_charge_e": 0.56, "cell's_moment_μB": 0.0, "guest's_Hirshfeld_moment_μB": 0.82, "lowest_empty_level": {"over_the_film's_valence_edge_eV": 3.08, "share_on_the_guest": 0.6}, "film's_strain_energy_eV": 7.53, "atoms_within_3.6_Å_of_the_guest_xyz": "O -0.52 1.54 0.87; O -0.55 -0.94 -1.61; Al 2.08 -1.48 0.68; Al -0.53 2.44 -0.93; O 1.81 -1.88 -1.03; O 2.64 0.78 -0.62; O 0.83 -2.37 1.59; Al 0.30 -2.47 -1.70; Al -0.40 -1.56 2.56; O -1.92 1.55 -1.76; Al 0.15 1.57 2.60; Al -1.70 0.00 -2.54; N 0.78 2.23 -2.30; Al 2.13 2.35 -1.08; N -0.55 0.11 3.49; O 1.92 1.91 2.31; O 1.23 3.38 0.08"}, "hops": [{"top_eV": 3.06, "neighbours_at_the_top_Å": "N 1.89, O 2.26, N 2.46, O 2.47, Al 2.72, Al 2.77", "next_site_eV": 1.11, "neighbours_there_Å": "O 1.89, N 2.12, O 2.36, Al 2.51, Al 2.61, O 2.67", "guest_moves_Å": 3.9, "film's_largest_move_Å": 2.8, "lesser_sites_passed": 5}, {"top_eV": 2.27, "neighbours_at_the_top_Å": "O 1.99, N 2.02, Al 2.52, O 2.62, Al 3.14", "next_site_eV": 1.2, "neighbours_there_Å": "O 2.03, N 2.04, O 2.49, Al 2.54, Al 2.68", "guest_moves_Å": 1.0, "film's_largest_move_Å": 1.5}, {"top_eV": 4.98, "neighbours_at_the_top_Å": "O 1.84, O 1.95, Al 2.64, O 2.80, O 2.82, Al 3.02", "next_site_eV": 1.98, "neighbours_there_Å": "O 2.04, O 2.09, O 2.26, O 2.36, Al 2.52, O 2.67, Al 2.90", "guest_moves_Å": 3.6, "film's_largest_move_Å": 2.0, "lesser_sites_passed": 7}, {"top_eV": 3.05, "top_is": "the highest point of a pull or a band, as no saddle converged", "neighbours_at_the_top_Å": "O 2.08, N 2.29, O 2.32, O 2.35, Al 2.49, Al 2.61, Al 2.65", "next_site_eV": 2.16, "neighbours_there_Å": "O 2.05, O 2.21, O 2.27, N 2.36, Al 2.42, Al 2.55", "guest_moves_Å": 1.2, "film's_largest_move_Å": 1.6, "lesser_sites_passed": 2}, {"top_eV": 4.11, "neighbours_at_the_top_Å": "O 2.03, O 2.07, O 2.34, Al 2.45, N 2.50, Al 2.66, Al 2.98", "next_site_eV": 2.59, "neighbours_there_Å": "O 2.12, O 2.19, N 2.30, O 2.34, Al 2.45, Al 2.56", "guest_moves_Å": 2.3, "film's_largest_move_Å": 1.2, "lesser_sites_passed": 5}, {"top_eV": 3.52, "neighbours_at_the_top_Å": "N 1.95, O 1.96, Al 2.62, O 2.62, Al 3.08", "next_site_eV": 2.3, "neighbours_there_Å": "N 1.95, N 2.23, O 2.28, Al 2.56, Al 2.61, O 2.63, Al 2.65, Al 3.02", "guest_moves_Å": 3.0, "film's_largest_move_Å": 1.3, "lesser_sites_passed": 2}], "film's_bonds_changed_at_the_end": {"broken": {"Al–O": 2}, "made": {"Al–O": 5, "Al–N": 1}}, "lasting_change_in_the_film_eV": -1.49}}, "cell 2": {"search": "11 paths that a learned potential proposed, 378 pulls and 19 bands met 243 sites and 53 converged saddles, in 18,882 force calls, of which the last 1,111 gained little or nothing.", "barrier_eV": {"r²SCAN": 3.88, "r²SCAN+rVV10": 3.93, "PBEsol": 4.09, "HSE06": 3.81, "DD-PBE0": 3.78}, "r²SCAN": {"lowest_site": {"film's_bonds_changed": {"broken": {"Al–O": 7}, "made": {"Al–O": 6}}, "neighbours_Å": "O 1.99, O 2.11, N 2.26, N 2.53, Al 2.58, Al 2.75", "guest's_Bader_charge_e": -0.01, "cell's_moment_μB": 2.0, "guest's_Hirshfeld_moment_μB": 1.41, "highest_filled_level": {"over_the_film's_valence_edge_eV": 2.51, "share_on_the_guest": 0.56}, "lowest_empty_level": {"over_the_film's_valence_edge_eV": 3.7, "share_on_the_guest": 0.43}, "film's_strain_energy_eV": 6.44, "atoms_within_3.6_Å_of_the_guest_xyz": "O 0.65 -0.45 1.83; O -1.55 1.22 -0.74; N 1.10 1.38 -1.41; N 2.07 -1.42 -0.32; Al -1.93 -1.71 0.00; Al 0.52 -2.64 -0.57; Al -1.05 -0.26 2.55; Al 2.41 0.11 -1.39; Al -0.41 2.51 -1.17; Al 2.23 -1.18 1.61; O -1.07 -2.48 -1.57; O 2.25 2.34 0.73; Al -3.29 0.93 -0.31; O -3.27 -0.88 -0.84; O -0.32 2.52 2.40"}, "highest_top": {"distance_from_the_lowest_site_Å": 4.8, "film's_bonds_changed_since_then": {"broken": {"Al–O": 8}, "made": {"Al–O": 6}}, "neighbours_Å": "O 1.95, O 2.08, O 2.30, O 2.33, Al 2.38, Al 2.41, Al 2.65, Al 3.38", "guest's_Bader_charge_e": -0.06, "cell's_moment_μB": 2.0, "guest's_Hirshfeld_moment_μB": 1.37, "highest_filled_level": {"over_the_film's_valence_edge_eV": 2.28, "share_on_the_guest": 0.58}, "lowest_empty_level": {"over_the_film's_valence_edge_eV": 3.79, "share_on_the_guest": 0.48}, "film's_strain_energy_eV": 6.17, "atoms_within_3.6_Å_of_the_guest_xyz": "O -1.37 -0.63 1.24; O 1.50 -1.44 -0.09; O -0.86 2.09 0.42; O 2.05 1.02 0.40; Al -0.35 -2.12 -1.01; Al 0.71 1.96 1.21; Al -1.17 1.91 -1.42; Al 2.58 -0.21 -0.88; O 0.34 1.08 2.72; O 1.76 -0.07 -2.40; Al -2.94 -0.20 0.43; Al -0.86 -0.29 2.88; Al -2.32 -0.57 -2.40; O -1.61 0.96 -2.84; O -1.98 -2.22 -1.70; Al 1.53 -2.97 0.93"}, "hops": [{"top_eV": 1.43, "neighbours_at_the_top_Å": "O 2.14, O 2.38, N 2.43, Al 2.58, Al 2.66, O 2.68, Al 3.15", "next_site_eV": 0.43, "neighbours_there_Å": "O 2.15, O 2.19, N 2.21, O 2.32, Al 2.61, Al 2.66, Al 2.94", "guest_moves_Å": 0.4, "film's_largest_move_Å": 1.7, "lesser_sites_passed": 1}, {"top_eV": 2.29, "neighbours_at_the_top_Å": "O 1.95, O 2.21, O 2.42, O 2.49, Al 2.53, Al 2.75, N 2.76", "next_site_eV": 1.38, "neighbours_there_Å": "O 1.92, O 2.24, O 2.31, Al 2.48, O 2.53, Al 2.76, Al 2.78, N 2.83", "guest_moves_Å": 0.9, "film's_largest_move_Å": 2.3, "lesser_sites_passed": 2}, {"top_eV": 3.88, "neighbours_at_the_top_Å": "O 1.95, O 2.08, O 2.30, O 2.33, Al 2.38, Al 2.41, Al 2.65, Al 3.38", "next_site_eV": 2.63, "neighbours_there_Å": "O 2.00, O 2.10, O 2.12, O 2.23, Al 2.44, Al 2.49, Al 3.30", "guest_moves_Å": 4.5, "film's_largest_move_Å": 1.9, "lesser_sites_passed": 6}, {"top_eV": 3.31, "neighbours_at_the_top_Å": "O 1.98, O 2.03, O 2.35, O 2.36, O 2.41, Al 2.51, Al 2.71", "next_site_eV": 1.43, "neighbours_there_Å": "O 1.97, O 2.09, O 2.18, O 2.25, Al 2.66, Al 2.81", "guest_moves_Å": 1.1, "film's_largest_move_Å": 1.1}, {"top_eV": 3.85, "neighbours_at_the_top_Å": "O 1.95, O 1.95, O 2.34, Al 2.35, Al 2.38, O 2.80", "next_site_eV": 1.36, "neighbours_there_Å": "O 2.12, O 2.15, O 2.27, O 2.34, Al 2.52, N 2.91, Al 3.04", "guest_moves_Å": 4.1, "film's_largest_move_Å": 1.5, "lesser_sites_passed": 5}, {"top_eV": 2.55, "neighbours_at_the_top_Å": "O 1.99, O 2.13, N 2.23, Al 2.49, O 2.74", "next_site_eV": 1.06, "neighbours_there_Å": "O 1.99, O 2.06, O 2.27, N 2.29, Al 2.40, Al 2.90, Al 3.41", "guest_moves_Å": 2.4, "film's_largest_move_Å": 2.0, "lesser_sites_passed": 1}], "film's_bonds_changed_at_the_end": {"broken": {"Al–O": 16, "Al–N": 1}, "made": {"Al–O": 15}}, "lasting_change_in_the_film_eV": -0.39}}}, "doubts": ["Some of these results are doubtful; see the notes after them."], "notes_on_the_results": {"doubts": ["At the highest top in cell 1, in r²SCAN, r²SCAN+rVV10, PBEsol and HSE06, an electron lies in the film, away from the guest.", "At the highest top in cell 1, in DD-PBE0, much of the spin lies in the film, away from the guest.", "At the highest top in cell 1, the state in r²SCAN, r²SCAN+rVV10, PBEsol, HSE06 and DD-PBE0 has a moment of about 0 μB, but the structure was found with 2.", "The search in cell 2 was still finding lower chains or sites near its end."]}, "run_times": ["further relaxations at one charge, in r²SCAN at the searches' cutoff, in our DFT code, 2 runs (113 atoms): 121 to 131 s each on one H100.", "a stretch of the search for hops, in r²SCAN at the searches' cutoff, in our DFT code, 4 runs (113 atoms): 707 to 2,811 s each on one H100.", "searches for saddles and their ends with a learned potential, and not DFT, 4 runs (113 atoms): 748 to 924 s each on one shared H100.", "saddles from proposed paths, in r²SCAN at the searches' cutoff, in our DFT code, 2 runs (113 atoms): 493 to 593 s each on one H100.", "single points in r²SCAN, with the search for lower states, in our DFT code, 8 runs (112 to 113 atoms): 78 to 712 s each on 8 vCPUs (AMD EPYC 9755).", "single points in r²SCAN, then r²SCAN+rVV10, then PBEsol, with the search for lower states, in our DFT code, 5 runs (113 atoms): 220 to 338 s each on 8 vCPUs (AMD EPYC 9755).", "single points in HSE06, then DD-PBE0, with the search for lower states, in our DFT code, 5 runs (113 atoms): 29 to 58 s each on one H100.", "relaxations of the film with the guest taken out, in r²SCAN at the searches' cutoff, in our DFT code, 2 runs (112 atoms): 186 to 280 s each on 4 vCPUs (AMD EPYC 9755).", "bands that could complete a lower chain, in r²SCAN at the searches' cutoff, in our DFT code (113 atoms): 100 s on one H100."]}